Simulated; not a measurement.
{"formula": "NaICl4", "space_group": "C2/c", "property": "one free layer's structure and bands, and the energy to peel it off the crystal", "method": {"name": "r²SCAN+rVV10, with HSE06 for the gap that is marked so", "program": "dft", "known_error": "In our tests its exfoliation energies lay within the wide scatter of measurements for three crystals and 35% under the one measurement for a fourth, the gaps of 11 monolayers were on average a fifth narrower than tunnelling spectra give on a substrate (which itself narrows them), and the ionisation energies of three dichalcogenides were within 0.15 eV of the usual values on a substrate, so that with the narrow gaps their affinities came out 0.4 to 0.6 eV too large, while wide-gap BN's ionisation energy was 1.5 eV too small. Those tests were all without HSE06."}, "notes": ["The layer's other figures leave out spin–orbit coupling.", "The shortest contact between the crystal's layers is Cl–Cl.", "The layer was relaxed with about 14 Å of vacuum between its images, keeping its symmetry, and wasn't tested for distortions or unstable vibrations. Its cell is converged to about 0.3% by its stress, with any steps made between relaxations in fixed cells.", "The space group and the ground state are the bulk crystal's, as are the sizes of the errors in the later notes, though their warnings about the method hold for the layer too.", "The remaining notes are on the crystal's structure and ground state.", "The gap of a halide in r²SCAN+rVV10 is typically 25 to 35% too narrow, by our tests.", "With spin–orbit coupling a gap in r²SCAN+rVV10 is usually too narrow, so it needn't be nearer the real one than the gap without."], "caution": "Some of these results are doubtful; see the notes after them.", "values": {"exfoliation_energy_meV_per_Å2": 6.7, "exfoliation_energy_meV_per_atom": 28, "exfoliation_energy_without_relaxing_the_layer_meV_per_Å2": 9.1, "exfoliation_energy_from_a_better_stacking_meV_per_Å2": 7.1, "layer_band_gap_eV": 2.74, "layer_gap_is_direct": true, "layer_valence_top_at": "Γ", "layer_conduction_bottom_at": "Γ", "layer_band_gap_hse06_eV": 3.59, "layer_band_gap_with_spin_orbit_eV": 2.67, "layer_ionisation_energy_eV": 7.54, "layer_electron_affinity_eV": 4.8, "layer_magnetic_order": "none", "layer_thickness_between_outermost_nuclei_Å": 5.41, "layer_strain_when_freed_percent": {"least": -6.4, "greatest": 4.5}, "layer_spacing_in_the_crystal_Å": 7.01, "shortest_contact_between_layers_Å": 3.5}, "structure": {"free_layer": {"layer_group_in_its_standard_setting": "p112/a", "cell": {"a": 7.12, "b": 7.558, "gamma": 113.16}, "columns": ["element", "x", "y", "height_Å"], "atoms": [["Na", 0.75, 0.0, -0.951], ["Na", 0.25, 0.0, 0.951], ["I", 0.75, 0.5, -0.994], ["I", 0.25, 0.5, 0.994], ["Cl", 0.6642, 0.2455, -2.707], ["Cl", 0.8358, 0.7545, -2.707], ["Cl", 0.1646, 0.2399, -0.85], ["Cl", 0.3354, 0.7601, -0.85], ["Cl", 0.6646, 0.2399, 0.85], ["Cl", 0.8354, 0.7601, 0.85], ["Cl", 0.1642, 0.2455, 2.707], ["Cl", 0.3358, 0.7545, 2.707]], "relaxed_in": "r²SCAN+rVV10"}, "bulk_crystal": {"cell": {"a": 7.676, "b": 14.011, "c": 7.493, "beta": 118.42}, "sites": [["Na", "4e", 0, 0.0673, 0.25], ["I", "4e", 0, 0.5739, 0.25], ["Cl", "8f", 0.2402, 0.0581, 0.6792], ["Cl", "8f", 0.2519, 0.1963, 0.2116]], "relaxed_in": "r²SCAN+rVV10", "starting_structure": "a calculated one from the Open Quantum Materials Database"}}, "ground_state": {"method": "r²SCAN+rVV10", "program": "dft", "energy_above_hull_meV_per_atom": 21, "magnetic_order": "none"}, "notes_on_the_results": {"notes": ["By an estimate from runs of rigid layers, the crystal would gain 0.4 meV/Å² by sliding its layers to another stacking.", "Where the edges lie is less sure than the gap, since other valleys may come close.", "In HSE06, by the DFT code, at the same positions and without spin–orbit coupling, the layer's gap is 3.59 eV, direct or nearly so. The crystal's gap in HSE06 is 3.38 eV.", "In the DFT code's r²SCAN+rVV10, the layer's gap is 2.67 eV with spin–orbit coupling and 2.74 eV without.", "The remaining notes are on the crystal's structure and ground state.", "The crystal's relaxation moved far from the starting structure.", "Another structure of this formula, one built by analogy with a form of KICl₄, in space group P2_1/c, lies 13 meV per atom below the crystal."]}, "run_times": {"this_property": ["r²SCAN+rVV10 single point, 68 runs (12 atoms): from 7 s to 29 s (both of those: 36 k-points) on 4 vCPUs, summing to 19 min.", "r²SCAN+rVV10 single point (12 atoms, 36 k-points): 4 s on 16 vCPUs (AMD EPYC).", "r²SCAN+rVV10 relaxation in a fixed cell, 8 runs (12 atoms, 9 k-points, cell with vacuum): from 6 s (4 steps) to 12 s (6 steps) on 16 vCPUs (AMD EPYC), summing to 63 s.", "r²SCAN+rVV10 single point with band energies, 6 runs (12 atoms, 12 k-points, cell with vacuum): from 8 s (bands at 20 k-points) to 21 s (bands at 31 k-points) on 16 vCPUs, summing to 79 s.", "HSE06 single point with band energies (12 atoms, 9 k-points, bands at 3 k-points, cell with vacuum): 30 s on 32 vCPUs (Intel Xeon).", "HSE06 single point with band energies (12 atoms, 3×3×3 k-mesh, bands at 3 k-points): 17 s on 16 vCPUs (AMD EPYC).", "r²SCAN+rVV10+SOC single point with band energies (12 atoms, 9 k-points, bands at 14 k-points, cell with vacuum): 13 s on 16 vCPUs (AMD EPYC).", "Together these used 2.3 vCPU-hours."]}}